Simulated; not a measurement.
{"film": "hydrogenated amorphous silicon carbonitride (SiCN:H) with 21% H", "gas": "HCl", "bond": "Si–H", "reaction": "Si–H + HCl → Si–Cl + H₂", "method": "Plane-wave PAW DFT in VASP 6.6.1, at Γ, in fixed periodic cells with one molecule and no spin. The learned potential PET-MAD, with D3(BJ), proposed paths from each bond's roomiest sides, chose the bonds that DFT repeats, and chose the optimiser's steps. r²SCAN+rVV10 converged every minimum and saddle on its own forces at 400 eV, and relaxed down both sides of each saddle. Vibrations, and the energies that an outcome or a doubt quotes, are also at those settings. The other energies are single points at those structures, at 600 eV and with harder PAW datasets for most non-metals, in r²SCAN+rVV10, r²SCAN, rev-vdW-DF2 and PBE0-D3(BJ), of which the last three may prefer other structures. The top and the products were also tried as a triplet and with opposed spins, in r²SCAN+rVV10.", "cells": "The film is modelled by 5 periodic cells, with no surface, which were chosen from 12 for a low energy and a wide gap. Each was built from chosen groups, with no dangling bond, by Wooten, Winer and Weaire's bond switching on our own rough springs, at a chosen 2.35 g/cm³, so its chemistry is assumed, and a deposited film has more defects. The learned potential PET-MAD-S 1.6 then relaxed each, with or without a brief anneal, and kept whichever of 60 or more local disturbances lowered it, and r²SCAN+rVV10 relaxed it to zero stress. Relaxing them broke a few bonds in four of the five, so their gaps and their easiest reactions may be those of defects. This record uses 5 of them, with their atoms relaxed again in VASP.", "atoms_in_a_cell": {"Si": 46, "N": 32, "C": 26, "H": 28}, "check_against_measurements": "These reactions missed our check against the literature, which is thin, and covers only H₂O and H₂ at Si–O, Ge–O, Si–Si and Si–N. With zero-point energies, r²SCAN+rVV10's lowest energies of reaction were 0.5 to 1.6 eV under four measured enthalpies, in silica, a sodium silicate and amorphous silicon, with one sign right. That mean error of 1.1 eV, or 530% of their size, misses both our first mark of 35% and the looser 0.3 eV that replaced it. Looking afterwards, we found each measured value between our lowest and typical ones, so these quickly made cells' most strained bonds are probably weaker than those that such measurements see. Only two of three measured orders were right, as H₂ came out harder to free from silicon than from its nitride. Two barriers met their mark of 25% on average, which says little: H₂'s release from silicon was 36% too high, and SiO₂'s typical barrier for H₂O matched a value that a model only extrapolates from the growth of cracks.", "known_errors": "In 14 such reactions of small molecules, all four functionals put the top too low against CCSD(T), by 0.16 to 0.23 eV on average (12 to 18%). So their agreement doesn't bound the error, and a rate may be 10³ to 10⁴ times too high at 25 °C, though tunnelling would raise the true one. Their energies of reaction were 0.03 to 0.05 eV off (4 to 8%). At 26 bonds in films, none of them a sulphide or selenide, our second DFT code agreed in r²SCAN+rVV10 to about 0.01 eV (1 to 2%). So did a 2×2×2 mesh, but for In₂O₃ and silicon's Si–Si, where it was 0.05 to 0.08 eV higher (3 to 13%). The search can miss the molecule's lowest pose near a bond, which leaves a barrier too low. The rest is by the learned potential. In a cell twice as wide, tops moved by 0.05 eV on average (3%) and products by 0.08 eV (13%), mostly down. The choice of random bonds leaves a typical value unsure by about 0.2 eV (11% of a top, and 27% of an energy of reaction), and a lowest value depends on these cells' few most strained bonds. In eight cases of silicon's compounds with no metal, a search with twice the effort moved no lowest or median top or energy of reaction by over 0.07 eV (7% of their mean size).", "definitions": "The molecule H–Y splits across one of the film's bonds M–X, to give M–Y and X–H. Here M is Si, X is H, and Y is the molecule's Cl. Energies over the free gas include the strain of making room in a cell of fixed volume, which a surface would spare, and which can outweigh the bonds' own energies in a dense film or for a large molecule. The molecule reacts alone, inside the film. A second molecule, a surface, a charge or a radical can lower the barrier greatly. Other reactions, as where H goes to an atom that isn't bonded to M, weren't searched, and may be easier or end lower. These products too may lie lower once they have moved further apart. The top is the path's highest saddle, and the barrier counts from the lowest minimum found before it, which is usually the intact molecule near the bond or bound to M. Its way through the film to that minimum isn't included, and may be the slower step. The potential also proposed other forms of the molecule and of the products near the path's two ends, and the ways between those and the path weren't followed. The energy of reaction is that of the products' lowest form found, with the molecule that leaves taken to the gas. Where the film relaxed lower once the gas was taken away, energies count from that. Rates are for one bond, by harmonic transition-state theory, with no tunnelling or back reaction. Only the molecule, M, X and X's own H vibrate, none more softly than 60 cm⁻¹. A prefactor goes with the barrier as given, and so holds the zero-point term. The rate at 1 bar is the rate once there times the chance that a molecule is there, in equilibrium with an ideal gas, and free energies have each gas at 1 bar. The film needn't last at these temperatures.", "search": "The cells have 30 such bonds. The potential searched 30 at random. At the random ones it found a saddle at 11, products that didn't last at 11, other bonds reacting too or instead at 3, the molecule falling apart once it was put there at 2, no path at 2 and the molecule splitting at another bond first at 1. Those counts aren't DFT's.", "summary_eV": {"the lowest top over the free gas": {"note": "None is given, as at a bond that DFT didn't try or didn't finish the potential puts the path 0.4 eV or more under DFT's lowest."}, "the barrier at the bond with the lowest top": {"note": "None is given, as at a bond that DFT didn't try or didn't finish the potential puts the path 0.4 eV or more under DFT's lowest."}, "the lowest energy of reaction": {"r²SCAN+rVV10": -1.2, "r²SCAN": -1.0, "rev-vdW-DF2": -1.15, "PBE0-D3(BJ)": -1.18}, "a typical top over the free gas": {"r²SCAN+rVV10": 1.13, "r²SCAN": 1.48, "rev-vdW-DF2": 1.01, "PBE0-D3(BJ)": 1.14, "note": "It's over 3 bonds. The potential found a path of this reaction's own at only 13 of 30 random bonds."}, "a typical barrier": {"r²SCAN+rVV10": 0.86, "r²SCAN": 0.87, "rev-vdW-DF2": 0.77, "PBE0-D3(BJ)": 0.93, "note": "It's over 3 bonds. The potential found a path of this reaction's own at only 13 of 30 random bonds."}, "a typical energy of reaction": {"r²SCAN+rVV10": -0.93, "r²SCAN": -0.7, "rev-vdW-DF2": -0.92, "PBE0-D3(BJ)": -0.91, "note": "It's over 3 bonds. The potential found a path of this reaction's own at only 13 of 30 random bonds."}}, "methods_agree_on": {"the sign of the lowest energy of reaction": true, "the sign of a typical energy of reaction": true, "the order of the bonds' tops": true, "the order of their energies of reaction": false}, "bonds": [{"cell": 2, "atoms_M_and_X": [1, 105], "chosen_for": "a low top", "outcome": "The path has one saddle.", "over_the_free_gas_and_the_bare_film_eV": {"before the top": {"r²SCAN+rVV10": -0.25, "r²SCAN": 0.05, "rev-vdW-DF2": -0.2, "PBE0-D3(BJ)": -0.31}, "top": {"r²SCAN+rVV10": 0.75, "r²SCAN": 1.09, "rev-vdW-DF2": 0.7, "PBE0-D3(BJ)": 0.79}, "products": {"r²SCAN+rVV10": -1.02, "r²SCAN": -0.81, "rev-vdW-DF2": -1.01, "PBE0-D3(BJ)": -0.99}}, "barrier_eV": {"r²SCAN+rVV10": 1.0, "r²SCAN": 1.03, "rev-vdW-DF2": 0.89, "PBE0-D3(BJ)": 1.1}, "r²SCAN+rVV10": {"zero-point_energies_to_add_eV": {"before the top": 0.04, "top": 0.01, "products": -0.1}, "top's_imaginary_wavenumber_with_the_rest_of_the_film_held_per_cm": 519, "bare_film": {"M's_neighbours_Å": "H 1.49, C 1.82, C 1.88, C 1.96", "X's_neighbours_Å": "Si 1.49", "distances_Å": {"M–X": 1.49}, "Bader_charges": {"M": 2.72, "X": -0.67}, "gap_at_Γ_eV": {"r²SCAN+rVV10": 3.06, "PBE0-D3(BJ)": 4.65}}, "before the top": {"distances_Å": {"M–X": 1.49, "M–Y": 3.9, "Y–H": 1.33, "X–H": 1.24}, "Bader_charges": {"M": 2.73, "X": -0.65, "Y": -0.42, "H": 0.34}, "Y's_neighbours_Å": "H 1.33", "gap_at_Γ_eV": {"r²SCAN+rVV10": 3.06, "PBE0-D3(BJ)": 4.64}}, "top": {"distances_Å": {"M–X": 1.78, "M–Y": 2.92, "Y–H": 1.81, "X–H": 0.85}, "Bader_charges": {"M": 2.68, "X": -0.32, "Y": -0.68, "H": 0.2}, "gap_at_Γ_eV": {"r²SCAN+rVV10": 2.95, "PBE0-D3(BJ)": 4.49}}, "products": {"distances_Å": {"M–Y": 2.1}, "Bader_charges": {"M": 2.76, "Y": -0.78}, "Y's_neighbours_Å": "Si 2.10", "gap_at_Γ_eV": {"r²SCAN+rVV10": 3.05, "PBE0-D3(BJ)": 4.63}}, "atoms_about_M_at_the_top_Å": "Si(M) 0.00 0.00 0.00; H(X) -0.77 -1.04 -1.22; C 0.49 0.23 1.73; C 1.42 0.37 -1.14; H(H) -0.27 -1.67 -0.93; C -1.79 0.62 0.40; H 2.09 -0.44 -0.83; H 1.13 0.12 -2.18; Si -1.18 1.01 2.16; Si -1.66 2.22 -0.64; Cl(Y) 0.91 -2.77 -0.11; N -1.50 1.60 -2.27; Si -3.25 -0.55 0.31; H -1.27 -2.99 1.73; N -3.04 -2.02 -0.56; N -2.89 -0.90 -3.22; H -1.31 -3.56 -2.59; H 2.98 -3.98 -1.21", "rates": {"25 °C": {"log10_prefactor_per_s": 13.1, "log10_rate_once_there_per_s": -3.8, "log10_rate_at_1_bar_per_s": -7.1, "its_range_over_the_methods": [-12.7, -6.2], "free_energy_of_reaction_eV": -0.99}, "400 °C": {"log10_prefactor_per_s": 12.9, "log10_rate_once_there_per_s": 5.5, "log10_rate_at_1_bar_per_s": 0.1, "its_range_over_the_methods": [-2.3, 0.5], "free_energy_of_reaction_eV": -0.91}, "900 °C": {"log10_prefactor_per_s": 12.9, "log10_rate_once_there_per_s": 8.6, "log10_rate_at_1_bar_per_s": 2.8, "its_range_over_the_methods": [1.4, 3.0], "free_energy_of_reaction_eV": -0.82}}}}, {"cell": 2, "atoms_M_and_X": [14, 109], "chosen_for": "a low top and low products", "outcome": "The path has one saddle. The barrier counts from another minimum of the molecule's, which lies 0.09 eV under the path's start.", "over_the_free_gas_and_the_bare_film_eV": {"before the top": {"r²SCAN+rVV10": -0.25, "r²SCAN": 0.05, "rev-vdW-DF2": -0.18, "PBE0-D3(BJ)": -0.31}, "top": {"r²SCAN+rVV10": 0.78, "r²SCAN": 1.11, "rev-vdW-DF2": 0.77, "PBE0-D3(BJ)": 0.79}, "products": {"r²SCAN+rVV10": -1.2, "r²SCAN": -1.0, "rev-vdW-DF2": -1.15, "PBE0-D3(BJ)": -1.18}}, "barrier_eV": {"r²SCAN+rVV10": 1.04, "r²SCAN": 1.06, "rev-vdW-DF2": 0.95, "PBE0-D3(BJ)": 1.09}, "r²SCAN+rVV10": {"zero-point_energies_to_add_eV": {"before the top": 0.04, "top": 0.01, "products": -0.09}, "top's_imaginary_wavenumber_with_the_rest_of_the_film_held_per_cm": 557, "bare_film": {"M's_neighbours_Å": "H 1.49, N 1.71, N 1.76, C 1.92", "X's_neighbours_Å": "Si 1.49", "distances_Å": {"M–X": 1.49}, "Bader_charges": {"M": 2.87, "X": -0.67}, "gap_at_Γ_eV": {"r²SCAN+rVV10": 3.06, "PBE0-D3(BJ)": 4.65}}, "before the top": {"distances_Å": {"M–X": 1.48, "M–Y": 4.27, "Y–H": 1.33, "X–H": 3.61}, "Bader_charges": {"M": 2.87, "X": -0.66, "Y": -0.41, "H": 0.34}, "Y's_neighbours_Å": "H 1.33", "gap_at_Γ_eV": {"r²SCAN+rVV10": 3.07, "PBE0-D3(BJ)": 4.65}}, "top": {"distances_Å": {"M–X": 1.71, "M–Y": 2.74, "Y–H": 1.75, "X–H": 0.89}, "Bader_charges": {"M": 2.85, "X": -0.35, "Y": -0.65, "H": 0.21}, "gap_at_Γ_eV": {"r²SCAN+rVV10": 3.03, "PBE0-D3(BJ)": 4.6}}, "products": {"distances_Å": {"M–Y": 2.07}, "Bader_charges": {"M": 2.94, "Y": -0.78}, "Y's_neighbours_Å": "Si 2.07", "gap_at_Γ_eV": {"r²SCAN+rVV10": 3.05, "PBE0-D3(BJ)": 4.63}}, "atoms_about_M_at_the_top_Å": "Si(M) 0.00 0.00 0.00; N 0.06 -1.18 -1.23; H(X) -0.66 1.08 -1.15; N -1.32 -0.55 0.96; H(H) -0.52 1.69 -0.52; C 1.84 -0.21 0.39; Si 1.46 -2.04 -0.38; Cl(Y) -0.09 2.58 0.92; Si -1.25 -0.11 2.64; H 1.34 -1.12 -2.38; Si -1.34 -1.52 -2.20; H 1.00 1.92 -2.59; N -2.07 -0.08 -2.88; H 2.02 3.35 -0.09; N 1.14 1.49 -3.50; H -2.35 3.82 -1.41", "rates": {"25 °C": {"log10_prefactor_per_s": 13.1, "log10_rate_once_there_per_s": -4.4, "log10_rate_at_1_bar_per_s": -7.8, "its_range_over_the_methods": [-13.3, -7.5], "free_energy_of_reaction_eV": -1.17}, "400 °C": {"log10_prefactor_per_s": 13.0, "log10_rate_once_there_per_s": 5.2, "log10_rate_at_1_bar_per_s": -0.3, "its_range_over_the_methods": [-2.7, -0.1], "free_energy_of_reaction_eV": -1.09}, "900 °C": {"log10_prefactor_per_s": 12.9, "log10_rate_once_there_per_s": 8.5, "log10_rate_at_1_bar_per_s": 2.5, "its_range_over_the_methods": [1.1, 2.5], "free_energy_of_reaction_eV": -1.0}}}}, {"cell": 4, "atoms_M_and_X": [11, 106], "chosen_for": "a low top", "no_result": "r²SCAN+rVV10 gave no result here. The path has a hump, at which no saddle was found."}, {"cell": 4, "atoms_M_and_X": [12, 108], "chosen_for": "being typical", "outcome": "The path has one saddle.", "over_the_free_gas_and_the_bare_film_eV": {"before the top": {"r²SCAN+rVV10": 0.71, "r²SCAN": 1.06, "rev-vdW-DF2": 0.65, "PBE0-D3(BJ)": 0.65}, "top": {"r²SCAN+rVV10": 1.26, "r²SCAN": 1.62, "rev-vdW-DF2": 1.14, "PBE0-D3(BJ)": 1.26}, "products": {"r²SCAN+rVV10": -0.73, "r²SCAN": -0.5, "rev-vdW-DF2": -0.73, "PBE0-D3(BJ)": -0.74}}, "barrier_eV": {"r²SCAN+rVV10": 0.55, "r²SCAN": 0.56, "rev-vdW-DF2": 0.48, "PBE0-D3(BJ)": 0.61}, "r²SCAN+rVV10": {"zero-point_energies_to_add_eV": {"before the top": 0.08, "top": 0.01, "products": -0.1}, "top's_imaginary_wavenumber_with_the_rest_of_the_film_held_per_cm": 413, "bare_film": {"M's_neighbours_Å": "H 1.50, C 1.82, C 1.84, C 1.88", "X's_neighbours_Å": "Si 1.50", "distances_Å": {"M–X": 1.5}, "Bader_charges": {"M": 2.76, "X": -0.68}, "gap_at_Γ_eV": {"r²SCAN+rVV10": 1.77, "PBE0-D3(BJ)": 3.17}}, "before the top": {"distances_Å": {"M–X": 1.49, "M–Y": 3.58, "Y–H": 1.29, "X–H": 2.04}, "Bader_charges": {"M": 2.76, "X": -0.68, "Y": -0.3, "H": 0.28}, "Y's_neighbours_Å": "H 1.29", "other_bonds_changed": {"made": {"Si–C": 1}}, "gap_at_Γ_eV": {"r²SCAN+rVV10": 1.42, "PBE0-D3(BJ)": 2.79}}, "top": {"distances_Å": {"M–X": 1.87, "M–Y": 3.19, "Y–H": 1.85, "X–H": 0.83}, "Bader_charges": {"M": 2.72, "X": -0.27, "Y": -0.69, "H": 0.18}, "other_bonds_changed": {"made": {"Si–C": 1}}, "gap_at_Γ_eV": {"r²SCAN+rVV10": 1.37, "PBE0-D3(BJ)": 2.69}}, "products": {"distances_Å": {"M–Y": 2.12}, "Bader_charges": {"M": 2.8, "Y": -0.78}, "Y's_neighbours_Å": "Si 2.12", "gap_at_Γ_eV": {"r²SCAN+rVV10": 1.73, "PBE0-D3(BJ)": 3.12}}, "atoms_about_M_at_the_top_Å": "Si(M) 0.00 0.00 0.00; C -0.88 -1.55 -0.17; C -0.14 0.75 -1.62; C 0.32 1.56 0.91; H(X) 1.27 -1.10 0.82; H(H) 1.89 -0.61 0.58; H -0.56 -2.34 0.51; Si 0.02 2.36 -0.72; N -2.40 0.74 0.49; Si -1.36 1.45 1.77; Si -2.64 -0.95 0.13; Si 1.20 -0.01 -2.71; Si -0.38 -2.18 -2.01; Cl(Y) 3.14 0.59 -0.08; Si 1.79 2.40 1.77; H 1.11 -3.26 -0.58; C 2.86 -0.84 -2.69; H 3.46 -0.05 -2.26; H 3.37 -2.38 0.58; H 4.18 1.74 1.81; H 5.50 0.01 0.78", "rates": {"25 °C": {"log10_prefactor_per_s": 14.0, "log10_rate_once_there_per_s": 4.6, "log10_rate_at_1_bar_per_s": -15.9, "its_range_over_the_methods": [-22.0, -13.8], "free_energy_of_reaction_eV": -0.69}, "400 °C": {"log10_prefactor_per_s": 13.5, "log10_rate_once_there_per_s": 9.4, "log10_rate_at_1_bar_per_s": -3.8, "its_range_over_the_methods": [-6.6, -2.9], "free_energy_of_reaction_eV": -0.6}, "900 °C": {"log10_prefactor_per_s": 13.4, "log10_rate_once_there_per_s": 11.1, "log10_rate_at_1_bar_per_s": 0.4, "its_range_over_the_methods": [-1.1, 1.0], "free_energy_of_reaction_eV": -0.5}}}}, {"cell": 4, "atoms_M_and_X": [16, 109], "chosen_for": "being typical", "outcome": "The path has one saddle. The barrier counts from another minimum of the molecule's, which lies 0.11 eV under the path's start. That minimum was found close by in another search, which may not be among these runs.", "over_the_free_gas_and_the_bare_film_eV": {"before the top": {"r²SCAN+rVV10": -0.61, "r²SCAN": -0.3, "rev-vdW-DF2": -0.59, "PBE0-D3(BJ)": -0.67}, "top": {"r²SCAN+rVV10": 0.88, "r²SCAN": 1.21, "rev-vdW-DF2": 0.74, "PBE0-D3(BJ)": 0.92}, "products": {"r²SCAN+rVV10": -1.02, "r²SCAN": -0.81, "rev-vdW-DF2": -0.99, "PBE0-D3(BJ)": -1.02}}, "barrier_eV": {"r²SCAN+rVV10": 1.49, "r²SCAN": 1.51, "rev-vdW-DF2": 1.32, "PBE0-D3(BJ)": 1.59}, "r²SCAN+rVV10": {"zero-point_energies_to_add_eV": {"before the top": 0.05, "top": 0.03, "products": -0.1}, "top's_imaginary_wavenumber_with_the_rest_of_the_film_held_per_cm": 145, "bare_film": {"M's_neighbours_Å": "H 1.50, C 1.78, C 1.82, C 1.97", "X's_neighbours_Å": "Si 1.50", "distances_Å": {"M–X": 1.5}, "Bader_charges": {"M": 2.76, "X": -0.67}, "gap_at_Γ_eV": {"r²SCAN+rVV10": 1.77, "PBE0-D3(BJ)": 3.17}}, "before the top": {"distances_Å": {"M–X": 1.5, "M–Y": 4.26, "Y–H": 1.37, "X–H": 2.87}, "Bader_charges": {"M": 2.75, "X": -0.66, "Y": -0.48, "H": 0.39}, "Y's_neighbours_Å": "H 1.37", "other_bonds_changed": {"made": {"Si–N": 1}}, "gap_at_Γ_eV": {"r²SCAN+rVV10": 1.83, "PBE0-D3(BJ)": 3.24}}, "top": {"distances_Å": {"M–X": 2.27, "M–Y": 3.12, "Y–H": 2.11, "X–H": 0.77}, "Bader_charges": {"M": 2.65, "X": -0.1, "Y": -0.72, "H": 0.06}, "other_bonds_changed": {"made": {"Si–C": 1}}, "gap_at_Γ_eV": {"r²SCAN+rVV10": 1.36, "PBE0-D3(BJ)": 2.71}}, "products": {"distances_Å": {"M–Y": 2.12}, "Bader_charges": {"M": 2.81, "Y": -0.78}, "Y's_neighbours_Å": "Si 2.12", "gap_at_Γ_eV": {"r²SCAN+rVV10": 1.8, "PBE0-D3(BJ)": 3.21}}, "atoms_about_M_at_the_top_Å": "Si(M) 0.00 0.00 0.00; C -0.78 -1.04 1.18; C 0.52 1.58 0.65; C -0.88 -0.10 -1.63; H(H) 2.08 -0.33 -0.74; H(X) 2.00 0.39 -1.01; C -1.00 -2.31 0.34; Si -0.27 2.53 -0.71; Si -1.30 -1.92 -1.52; Si -0.65 2.02 1.98; Si -2.20 1.48 -1.21; Si 0.23 0.67 -2.96; Cl(Y) 2.11 -2.30 0.04; H -0.28 -3.10 0.57; Si 2.23 2.06 0.95; N 0.64 2.25 -2.19; H 1.66 -2.19 2.16; H 2.94 1.90 -0.32; H 2.27 -0.76 -2.65; C 1.60 -0.62 -3.52; H 3.80 1.02 -1.40; H 4.34 -0.68 -0.70; N 4.50 1.47 -1.98; H 4.94 -1.74 0.53", "rates": {"25 °C": {"log10_prefactor_per_s": 12.6, "log10_rate_once_there_per_s": -12.5, "log10_rate_at_1_bar_per_s": -12.5, "its_range_over_the_methods": [-15.4, -9.8], "free_energy_of_reaction_eV": -0.98}, "400 °C": {"log10_prefactor_per_s": 12.8, "log10_rate_once_there_per_s": 1.6, "log10_rate_at_1_bar_per_s": -1.2, "its_range_over_the_methods": [-3.6, -0.1], "free_energy_of_reaction_eV": -0.88}, "900 °C": {"log10_prefactor_per_s": 12.9, "log10_rate_once_there_per_s": 6.5, "log10_rate_at_1_bar_per_s": 2.0, "its_range_over_the_methods": [0.6, 2.6], "free_energy_of_reaction_eV": -0.78}}}}, {"cell": 4, "atoms_M_and_X": [21, 107], "chosen_for": "being typical", "outcome": "The path has one saddle. The barrier counts from another minimum of the molecule's, which lies 0.05 eV under the path's start.", "over_the_free_gas_and_the_bare_film_eV": {"before the top": {"r²SCAN+rVV10": 0.71, "r²SCAN": 1.06, "rev-vdW-DF2": 0.65, "PBE0-D3(BJ)": 0.65}, "top": {"r²SCAN+rVV10": 1.25, "r²SCAN": 1.6, "rev-vdW-DF2": 1.16, "PBE0-D3(BJ)": 1.24}, "products": {"r²SCAN+rVV10": -1.04, "r²SCAN": -0.8, "rev-vdW-DF2": -1.05, "PBE0-D3(BJ)": -0.96}}, "barrier_eV": {"r²SCAN+rVV10": 0.54, "r²SCAN": 0.54, "rev-vdW-DF2": 0.51, "PBE0-D3(BJ)": 0.59}, "r²SCAN+rVV10": {"zero-point_energies_to_add_eV": {"before the top": 0.09, "top": 0.06, "products": -0.1}, "top's_imaginary_wavenumber_with_the_rest_of_the_film_held_per_cm": 220, "bare_film": {"M's_neighbours_Å": "H 1.49, N 1.80, C 1.88, C 1.96", "X's_neighbours_Å": "Si 1.49", "distances_Å": {"M–X": 1.49}, "Bader_charges": {"M": 2.77, "X": -0.67}, "gap_at_Γ_eV": {"r²SCAN+rVV10": 1.77, "PBE0-D3(BJ)": 3.17}}, "before the top": {"distances_Å": {"M–X": 1.47, "M–Y": 3.63, "Y–H": 1.29, "X–H": 2.13}, "Bader_charges": {"M": 2.76, "X": -0.68, "Y": -0.3, "H": 0.28}, "Y's_neighbours_Å": "H 1.29", "other_bonds_changed": {"made": {"Si–C": 1}}, "gap_at_Γ_eV": {"r²SCAN+rVV10": 1.43, "PBE0-D3(BJ)": 2.8}}, "top": {"distances_Å": {"M–X": 1.74, "M–Y": 2.88, "Y–H": 1.78, "X–H": 0.83}, "Bader_charges": {"M": 2.73, "X": -0.28, "Y": -0.67, "H": 0.14}, "other_bonds_changed": {"made": {"Si–C": 1}}, "gap_at_Γ_eV": {"r²SCAN+rVV10": 1.48, "PBE0-D3(BJ)": 2.86}}, "products": {"distances_Å": {"M–Y": 2.11}, "Bader_charges": {"M": 2.82, "Y": -0.78}, "Y's_neighbours_Å": "Si 2.11", "other_bonds_changed": {"made": {"Si–C": 1}}, "gap_at_Γ_eV": {"r²SCAN+rVV10": 1.48, "PBE0-D3(BJ)": 2.86}}, "atoms_about_M_at_the_top_Å": "Si(M) 0.00 0.00 0.00; H(X) 0.41 0.81 -1.49; N 0.34 1.59 0.69; H(H) -0.36 0.59 -1.70; C -1.25 -0.72 1.19; C 1.29 -1.31 -0.63; H 1.96 -1.45 0.25; Cl(Y) -2.07 0.19 -1.99; Si -0.17 -0.76 2.81; Si -0.61 1.86 2.17; H -2.04 2.07 -0.47; Si 2.39 -0.49 -1.98; Si 0.81 3.11 -0.02; N 2.52 1.19 -1.60; N 0.52 3.05 -1.70; H -2.68 -2.09 -1.64; N 1.49 -0.80 -3.49; Si 1.93 2.51 -2.60; H -0.88 0.18 -4.32; H -4.50 -0.35 -2.33; H -2.77 0.30 -4.37", "rates": {"25 °C": {"log10_prefactor_per_s": 13.1, "log10_rate_once_there_per_s": 4.0, "log10_rate_at_1_bar_per_s": -16.7, "its_range_over_the_methods": [-22.7, -15.2], "free_energy_of_reaction_eV": -1.0}, "400 °C": {"log10_prefactor_per_s": 12.8, "log10_rate_once_there_per_s": 8.8, "log10_rate_at_1_bar_per_s": -4.5, "its_range_over_the_methods": [-7.1, -3.8], "free_energy_of_reaction_eV": -0.91}, "900 °C": {"log10_prefactor_per_s": 12.8, "log10_rate_once_there_per_s": 10.4, "log10_rate_at_1_bar_per_s": -0.2, "its_range_over_the_methods": [-1.7, 0.2], "free_energy_of_reaction_eV": -0.82}}}}], "run_times": ["r²SCAN+rVV10 relaxation of the film alone, in VASP, 5 runs (132 atoms): 229 to 448 s each on 16 vCPUs (AMD EPYC).", "a search for the reaction's paths with the learned potential PET-MAD and D3(BJ), 5 runs (134 atoms): 1,906 to 4,295 s each on 8 vCPUs (Intel Xeon).", "r²SCAN+rVV10 search for the saddle and its two sides, in VASP, with the learned potential PET-MAD choosing the steps, 6 runs (134 atoms): 1,566 to 8,304 s each on 16 vCPUs (AMD EPYC, Intel Xeon).", "r²SCAN+rVV10 relaxation of the products, in VASP, with the learned potential PET-MAD choosing the steps, 11 runs (132 atoms): 164 to 455 s each on 16 vCPUs (AMD EPYC, Intel Xeon).", "single points in r²SCAN+rVV10, then rev-vdW-DF2, then r²SCAN, then PBE0-D3(BJ), in VASP, 19 runs (2 to 134 atoms): 162 to 1,606 s each on 16 vCPUs (AMD EPYC, Intel Xeon).", "r²SCAN+rVV10 vibrations of the reacting atoms, by finite differences, in VASP, 20 runs (132 to 134 atoms): 513 to 1,790 s each on 16 vCPUs (AMD EPYC, Intel Xeon).", "r²SCAN+rVV10 single points with no spin, opposed spins and as a triplet, in VASP, 10 runs (132 to 134 atoms): 438 to 746 s each on 16 vCPUs (AMD EPYC, Intel Xeon).", "r²SCAN+rVV10 relaxation of the film once the gas is taken out, in VASP, with the learned potential PET-MAD choosing the steps, 5 runs (132 atoms): 202 to 747 s each on 16 vCPUs (AMD EPYC, Intel Xeon).", "r²SCAN+rVV10 relaxation and vibrations of the free gas, in VASP, 2 runs (2 atoms): 198 to 303 s each on 16 vCPUs (AMD EPYC, Intel Xeon)."]}